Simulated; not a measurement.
{"formula": "NdFeO3", "space_group": "Pnma", "property": "relaxed structure and ground state", "method": {"name": "revPBE", "program": "our DFT code", "in_general": "The crystal is relaxed with density functional theory in our DFT code, a plane-wave PAW code, using revPBE, a GGA functional, with spin. DFT starts from a learned potential's guess (PET-MAD or PET-OMat) where that lies near the starting structure, and from the starting structure too where the guess goes far. A few collinear magnetic orders are tried wherever a moment survives, and the relaxation keeps the starting symmetry unless such an order lowers it. All this is at 0 K, for perfectly ordered crystals, without zero-point energy, spin–orbit coupling, a Hubbard U or long-range dispersion forces.", "caveats": ["Holding 4f in the core can leave false steps in formation energy against La and Lu, which keep it in the valence. We haven't measured them in revPBE. A frozen 4f shell overstates the lanthanides' contraction. In our r²SCAN tests against measured cells, insulators' volumes were typically 2% too large with Pr or Nd and 1 to 2% too small with Dy to Tm, against 0.5% too large with Y, La or Lu.", "Our PAW files hold the 4f electrons of Nd in the core, as those of a trivalent ion, so its 4f moments and levels are left out unless a method treats that shell by name."]}, "notes": ["Nd is calculated as trivalent, with its 4f electrons held in the core, so their moment and levels are left out. Its PAW file is pslibrary's, regenerated by Quantum ESPRESSO 7.5's atomic code with an added f projector that was set by agreement with VASP.", "Holding 4f in the core can leave false steps in formation energy against La and Lu, which keep it in the valence. We haven't measured them in revPBE. A frozen 4f shell overstates the lanthanides' contraction. In our r²SCAN tests against measured cells, insulators' volumes were typically 2% too large with Pr or Nd and 1 to 2% too small with Dy to Tm, against 0.5% too large with Y, La or Lu."], "values": {"volume_Å3_per_atom": 12.39, "density_g_per_cm3": 6.65, "formation_energy_eV_per_atom": -2.201, "band_gap_eV": 0.76, "least_direct_gap_eV": 0.76, "magnetic_order_without_4f_moments": "antiferromagnetic", "net_spin_moment_without_4f_moments_μB_per_formula_unit": 0.0, "largest_atomic_spin_moment_without_4f_moments_μB": 3.61}, "structure": {"cell": {"a": 5.74, "b": 7.855, "c": 5.495}, "sites": [["Nd", "4c", 0.0601, 0.25, 0.485], ["Fe", "4a", 0, 0, 0], ["O", "4c", 0.4726, 0.25, 0.5924], ["O", "8d", 0.2021, 0.5488, 0.7042]], "relaxed_in": "revPBE", "starting_structure": "a measured one from the Crystallography Open Database", "before_relaxation": {"space_group": "Pnma", "cell": {"a": 5.589, "b": 7.762, "c": 5.449}, "sites": [["Nd", "4c", 0.0491, 0.25, 0.4891], ["Fe", "4a", 0, 0, 0], ["O", "4c", 0.476, 0.25, 0.5866], ["O", "8d", 0.2051, 0.5459, 0.7045]]}}, "measured": ["Measured at 293 K: a = 5.589 Å, b = 7.762 Å and c = 5.449 Å (Streltsov and Ishizawa, Acta Crystallographica B, 1999; COD 2003124). The relaxed volume is 4.8% larger. In the measured cell, the relaxed fractional coordinates put every atom within 0.07 Å of its measured place."], "notes_on_the_results": {"notes": ["Relaxed NdFeO₃: space group Pnma, 20 atoms in the primitive cell, 12.39 Å³ per atom, 6.65 g/cm³", "Neighbours: Nd has 8 O at 2.38 to 2.76 Å [1 more O at 3.21 Å]. Fe has 6 O (4 at 2.03 and 2 at 2.08 Å) [FeO₆ octahedron]. O1 has 2 Fe at 2.03 Å (150° apart) and 2 Nd at 2.38 and 2.44 Å. O2 has 2 Fe at 2.03 and 2.08 Å (150° apart) and 3 Nd (1 at 2.42, 1 at 2.60 and 1 at 2.76 Å). The shortest Nd–Fe distance is 3.20 Å, Nd–Nd 3.86 Å and Fe–Fe 3.93 Å.", "Formation energy: −2.201 eV per atom, from double hcp Nd (space group P6_3/mmc), ferromagnetic bcc Fe (space group Im-3m) and O₂ molecules.", "Magnetism: antiferromagnetic, with no net moment. Spins are opposed in all of the Fe–Fe pairs at 3.93 Å and in all at 3.97 Å. The spins form alternating (110) layers, 2.3 Å apart. The pairs that O bridges at over 140° are Fe–O–Fe at 3.93 Å (150°) and 3.97 Å (150°), all opposed. The moments within atomic spheres, whose radii are about 0.4 of each atom's shortest bond and so grow with it, are Fe ±3.61 μB. Nd's 4f moment is left out, since its 4f electrons are held in the core.", "This is the lowest state found from 25 collinear starts. On one structure close to the final one, rougher runs with fewer k-points give the states these energies in meV per Fe, by the share of Fe–Fe pairs that are opposed: this order (all at 3.93 Å and all at 3.97 Å), −252; none at 3.93 Å and all at 3.97 Å, −156; half at 3.93 Å and half at 3.97 Å, −104; none at 3.93 Å and half at 3.97 Å, −75; parallel, 0. With each relaxed and with the full k-points, this state lies 213 meV per Fe below parallel spins. The list leaves out further states, from −67 up. In the list, the states at −156 and 0 are metals.", "Band gap (revPBE): 0.76 eV, direct, at the zone-boundary point k = (0, 0.5, 0.5). Here k is in the reciprocal axes of the conventional cell."]}, "run_times": {"this_calculation": ["The learned potential PET-OMat, first guess at the structure, which DFT may not use (20 atoms): 13 s on 4 vCPUs (AMD EPYC).", "Our DFT code, revPBE single point, 18 runs (20 atoms): from 6 s (72 k-points, light settings) to 38 s (96 k-points, spin-polarised, light settings) on 4 vCPUs (AMD EPYC), summing to 7.5 min.", "Our DFT code, revPBE single point, 18 runs (spin-polarised): from 11 s (40 atoms, 45 k-points, light settings) to 87 s (40 atoms, 40 k-points, light settings) on 16 vCPUs, summing to 8.3 min.", "Our DFT code, revPBE relaxation, 3 runs (20 atoms, spin-polarised): from 1.8 min (72 k-points, 8 steps) to 4.7 min (180 k-points, 15 steps) on 16 vCPUs (Intel Xeon), summing to 8.5 min.", "Our DFT code, revPBE single point with band energies, 2 runs (20 atoms, 150 k-points, spin-polarised): 34 s (bands at 47 k-points) and 52 s (bands at 171 k-points) on 16 vCPUs.", "Together these used 5.4 vCPU-hours."]}}